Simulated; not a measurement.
{"formula": "HfTi3Bi", "space_group": "C2/m", "property": "relaxed structure and formation energy", "method": {"name": "r²SCAN", "program": "our DFT code", "known_error": "On compounds other than oxides and halides in our tests, it missed measured formation enthalpies by 0.06 eV per atom and volumes by 1.6% on average. Its competing phases and elements may have used any of our builds. Put on one zero, their energies agreed within 0.13 meV per atom in nine of ten, but about one magnetic run in fifty ended in another state."}, "notes": ["A learned potential took the relaxation's first steps, and DFT finished it. No distortion of lower symmetry was looked for, except any that an order of spins or orbitals brings, so the crystal may be unstable against one.", "The values with spin–orbit coupling rest on a further run, with no atom moved and the spins started along c. All the others leave it out. In our tests on six compounds, our DFT code and VASP differed by 0.01 eV per atom on average in the coupling's effect on the formation energy.", "The hull is built from a list of measured and predicted phases of these elements, in the same method. Most of those were relaxed by a learned potential and then loosely by DFT, which in a few left the potential's cell as it was.", "In our tests the cohesive energies of 22 transition metals missed by 0.4 eV per atom on average, and a compound carries its elements' errors in proportion.", "Without spin–orbit coupling, which lowers free atoms of Tl, Pb, Bi and Po, the cohesive energy is too high.", "The states at the Fermi level are averaged over about 0.1 eV.", "A label such as Ti1 counts that element's sites, in the structure's order.", "The formation energy is relative to hcp Hf, ω-Ti (lower in r²SCAN than its usual form) and rhombohedral Bi.", "Our list of phases has no other structure of this formula, so none was compared."], "caution": "Some of these results are doubtful; see the notes after them.", "values": {"formation_energy_eV_per_atom": -0.148, "energy_above_hull_meV_per_atom": 6, "cohesive_energy_eV_per_atom": 4.69, "band_gap_eV": 0.0, "states_at_fermi_level_per_eV_per_atom": 0.48, "unenhanced_sommerfeld_coefficient_mJ_per_K2_per_mol_of_atoms": 1.13, "density_g_per_cm3": 8.73, "volume_Å3_per_atom": 20.21, "magnetic_order": "antiferromagnetic", "kind_of_order_is_decided_in_this_method": true, "net_moment_μB_per_formula_unit": 0.0, "formation_energy_with_spin_orbit_eV_per_atom": -0.13, "band_gap_with_spin_orbit_eV": 0.0, "states_at_fermi_level_with_spin_orbit_per_eV_per_atom": 0.49, "dimensions_of_bonding": 3, "is_polar": false, "nearest_neighbours_Å": {"Ti–Ti": 2.77, "Hf–Ti": 2.88, "Ti–Bi": 2.9}, "neighbours": {"Hf": "7 Ti at 2.88 to 3.36 Å, 3 Bi (2 at 3.09 and 1 at 3.30 Å) and 3 Hf (1 at 3.16 and 2 at 3.69 Å)", "Ti1": "8 Ti at 2.77 to 3.35 Å, 2 Bi at 2.92 Å and 1 Hf at 3.36 Å", "Ti2": "6 Ti at 2.79 to 3.35 Å, 3 Bi (2 at 2.90 and 1 at 2.99 Å) and 2 Hf at 3.09 Å", "Ti3": "5 Ti (2 at 2.77, 1 at 2.87 and 2 at 3.09 Å), 4 Hf (2 at 2.88 and 2 at 3.10 Å) and 1 Bi at 3.10 Å", "Bi": "6 Ti at 2.90 to 3.10 Å and 3 Hf (2 at 3.09 and 1 at 3.30 Å)"}, "shortest_distances_of_other_pairs_Å": {"Bi–Bi": 3.69}, "lowest_mixture_of_other_formulas": [{"formula": "Ti2Bi", "space_group": "I4/mmm", "share_of_atoms": 0.6, "formation_energy_eV_per_atom": -0.248, "structure_is_from": "the Materials Project"}, {"formula": "HfTi2", "space_group": "P6/mmm", "share_of_atoms": 0.3, "formation_energy_eV_per_atom": -0.017, "structure_is_from": "OQMD"}, {"formula": "Hf", "share_of_atoms": 0.1}], "energy_above_that_mixture_meV_per_atom": 6}, "structure": {"cell": {"a": 15.682, "b": 3.688, "c": 7.087, "beta": 99.5}, "sites": [["Hf", "4i", 0.102, 0, 0.044], ["Ti", "4i", 0.0896, 0, 0.5125], ["Ti", "4i", 0.3054, 0, 0.6372], ["Ti", "4i", 0.4898, 0, 0.7501], ["Bi", "4i", 0.3106, 0, 0.2169]], "relaxed_in": "r²SCAN", "before_relaxation": {"source": "a calculated one from the Alexandria database", "space_group": "C2/m", "cell": {"a": 15.742, "b": 3.656, "c": 7.141, "beta": 99.9}, "sites": [["Hf", "4i", 0.099, 0, 0.0425], ["Ti", "4i", 0.0882, 0, 0.513], ["Ti", "4i", 0.3081, 0, 0.6368], ["Ti", "4i", 0.4897, 0, 0.7493], ["Bi", "4i", 0.3086, 0, 0.2151]]}}, "notes_on_the_results": {"notes": ["Only some starts reach its moments, and DFT often gives such a metal moments that the real one lacks, so this one's may not be real."]}, "run_times": {"relaxation_and_ground_state": ["The learned potential PET-MAD, first guess at the structure, which DFT may not use (10 atoms): 23 s on 4 vCPUs (AMD EPYC).", "Our DFT code, r²SCAN single point (10 atoms, 48 k-points, spin-polarised): 76 s on 4 vCPUs (AMD EPYC).", "Our DFT code, r²SCAN relaxation, 4 runs: from 23 s (10 atoms, 200 k-points, 8 steps) to 95 s (20 atoms, 96 k-points, spin-polarised, 7 steps) on 16 vCPUs (AMD EPYC), summing to 3.9 min.", "Our DFT code, r²SCAN single point, 18 runs: from 13 s (10 atoms, 240 k-points, spin-polarised, light settings) to 84 s (20 atoms, 245 k-points, spin-polarised) on 16 vCPUs (AMD EPYC), summing to 12 min.", "Our DFT code, r²SCAN single point, 5 runs (10 atoms): from 20 s (240 k-points, light settings) to 37 s (48 k-points, spin-polarised) on 4 vCPUs (AMD EPYC), summing to 2.2 min.", "Our DFT code, r²SCAN single point with band energies (20 atoms, 245 k-points, bands at 304 k-points, spin-polarised): 2.9 min on 16 vCPUs (AMD EPYC).", "Our DFT code, r²SCAN single point with density of states (20 atoms, 48 k-points, 384-point k-mesh for the density of states, spin-polarised): 57 s on 16 vCPUs (AMD EPYC).", "Our DFT code, r²SCAN+SOC single point with density of states (20 atoms, 48 k-points, 384-point k-mesh for the density of states): 4.9 min on 16 vCPUs (AMD EPYC).", "Together these used 6.8 vCPU-hours."]}}